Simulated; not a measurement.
{"formula": "Ga3AlAs4", "space_group": "P-43m", "property": "barrier to an ion's migration", "of": {"ion": "As", "charge": -3, "mechanism": "vacancy", "path": "the easiest"}, "method": {"name": "r²SCAN in a supercell, on paths from nudged elastic bands in the learned potential PET-MAD", "program": "The DFT code, with UPET 0.3.1 and ASE 3.30 for the paths", "known_error": "Ions with a charge of over 2, whose supercells err more, weren't tested against measurements, but plain r²SCAN missed 15 measured barriers of other vacancies by 0.12 eV on average."}, "notes": ["The remaining notes are on the crystal's structure and ground state.", "The gap in r²SCAN is typically 20 to 30% too narrow, by our tests."], "caution": "Some of these results are doubtful; see the notes after them.", "values": {"barrier_eV": null}, "structure": {"cell": {"a": 5.671}, "sites": [["Ga", "3c", 0, 0.5, 0.5], ["Al", "1a", 0, 0, 0], ["As", "4e", 0.2498, 0.2498, 0.2498]], "relaxed_in": "r²SCAN", "starting_structure": "an ordered model of a disordered alloy, made by putting other elements into a structure from the Materials Project or the Crystallography Open Database and relaxing it with the learned potential PET-OMat"}, "ground_state": {"method": "r²SCAN", "program": "dft", "energy_above_hull_meV_per_atom": 3, "magnetic_order": "none"}, "notes_on_the_results": {"notes": ["No barrier is given, since with the charge of As as a simple ion, the vacancy's supercell has no gap left, so either that isn't its charge or the supercell is too small.", "The search ran in the learned potential PET-MAD, in a supercell of 64 atoms that repeats every 11.3 Å, with the crystal's lattice held. The vacancy is made by removing As³⁻, against a uniform background charge. A real vacancy may take a lower charge than that.", "Energies are counted from the vacancy's lowest form, and the potential's values, in the same supercell, are in brackets. Those come from structures that the potential relaxed and DFT didn't. The hop calculated in r²SCAN is one of 4.01 Å along ⟨110⟩, with its saddle at 0.91 eV (2.56).", "The potential's own energies, on structures that it relaxed and DFT didn't, give 2.56 eV in this supercell. Taken as they stand, DFT's give a path in all three directions at 0.91 eV. That figure fails a check, so it may be far off, and doesn't count as a value.", "In the supercell the potential has 2.56 eV for the saddle that limits its own easiest path, and on the same structures, with no atom moved, a second potential, PET-OMat, has 2.01 eV."]}, "run_times": {"this_property": ["The learned potential PET-MAD, relaxations and nudged elastic bands for a vacancy's hops (63 atoms, at least 2 paths, minima and saddles relaxed again with 255 atoms): 6.7 min on 16 vCPUs (Intel Xeon).", "The learned potential PET-MAD, finite-difference Hessian to precondition DFT's steps, 2 runs (63 atoms): 57 to 58 s each on 4 vCPUs (AMD EPYC).", "r²SCAN single point, 13 runs (63 atoms, 1 k-point, charged cell): 27 to 41 s each on 4 vCPUs, summing to 7.1 min.", "Together these used 2.4 vCPU-hours."]}}